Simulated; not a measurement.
{"formula": "NbPd2", "space_group": "Immm", "property": "dilute substitutional solute", "of": {"solute": "Si"}, "method": {"name": "r²SCAN supercell, relaxed in a fixed cell and corrected for its strain", "program": "dft", "known_error": "In pure non-magnetic metals, plain r²SCAN missed 22 measured heats of solution by 0.13 eV on average and up to 0.5, 32 changes of volume by 0.6 Å³ and up to 3.8, with transition metals' the worst, and 18 bindings with a vacancy by 0.07 eV and up to 0.2, and all three heats at saturation were 0.3 to 0.7 eV too high; no compound was checked."}, "notes": ["One atom of Si took the place of one of Pd or Nb in a supercell of 48 atoms that repeats every 9.7 Å, and the atoms were relaxed in the fixed cell. Each of two unlike sites was calculated."], "structure": {"cell": {"a": 2.827, "b": 3.93, "c": 8.41}, "sites": [["Nb", "2a", 0, 0, 0], ["Pd", "4i", 0, 0, 0.3336]], "relaxed_in": "r²SCAN", "starting_structure": "a calculated one from the Materials Project"}, "values": {"replaces": "Pd", "heat_of_solution_from_its_element_eV": -0.63, "chemical_potential_of_the_replaced_atom_for_that_heat_from_its_element_eV": -0.63, "heat_of_solution_at_saturation_eV": 0.85, "change_of_volume_Å3_per_solute_atom": -1.3}, "ground_state": {"method": "r²SCAN", "program": "dft", "energy_above_hull_meV_per_atom": 0, "magnetic_order": "none"}, "notes_on_the_results": {"notes": ["Its heat of solution on Pd is −0.63 eV, counted from Si (space group Fd-3m), so dissolving it gives off heat. That is for the growth of the host that favours the solute most, with a chemical potential, counted from the element at 0 K, of −0.63 eV for Pd, in equilibrium with solid Nb₂Pd from the Materials Project. The heat would be 0.06 eV on Nb, in the growth that favours each. So those differences needn't be site preferences. The Si prefers the site of Pd to that of Nb by 1.03 eV where the host is grown poorest in Pd, and the site of Pd to that of Nb by 0.52 eV where it is poorest in Nb. At saturation the heat on Pd is 0.85 eV, with chemical potentials, counted from the elements at 0 K, of −1.31 eV for Si and −0.46 eV for Pd, in equilibrium with solid NbPd₃ from the Materials Project and solid Nb₅Si₃ from the Materials Project. The higher the heat at saturation, the less dissolves.", "With the Si on Pd, relaxing moves the nearest atoms: 5 Nb by 0.03 Å outwards on average; 7 Pd by 0.06 Å inwards on average. The Si ends 0.04 Å off the site, and as nearest neighbours has 7 Pd at 2.72 to 2.79 Å and 5 Nb at 2.84 Å. By the cell's stress and the host's bulk modulus, each atom of Si would shrink the crystal by 1.3 Å³, or 8% of a mean atom's volume. This state has no moments, and no run started with one on the solute.", "On Nb the Si would change the volume by −4.0 Å³, and has 10 Pd at 2.75 to 2.82 Å and 2 Nb at 2.81 Å.", "No site between the atoms was calculated. Each cell was relaxed again after the Si had been pushed 0.3 Å off its place, so that no symmetry could hold it. That gained no more than 0.02 eV. A lower form may still have been missed. Zero-point motion and the entropy of vibrations are left out."]}, "run_times": {"this_property": ["Choice of a supercell: 3 s on 16 vCPUs (AMD EPYC).", "r²SCAN single point (3 atoms, 3,072 k-points): 14 s on 16 vCPUs (AMD EPYC).", "r²SCAN single point, 6 runs: from 19 s (3 atoms, 3,072 k-points) to 2.3 min (48 atoms, 192 k-points) on 16 vCPUs (Intel Xeon), summing to 6.5 min.", "r²SCAN relaxation in a fixed cell, 6 runs (48 atoms, 3×3×3 k-mesh): from 18 s (4 steps) to 3.2 min (5 steps) on 16 vCPUs (Intel Xeon), summing to 8.1 min.", "Together these used 4.0 vCPU-hours.", "Its runs, timed or not, include those on the perfect crystal, but not any shared ones behind its elements' energies and its competing phases."]}}